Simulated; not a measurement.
{"formula": "Ba2MnO3", "space_group": "C2/c", "property": "phonon spectrum", "method": {"name": "harmonic phonons by finite displacements in r²SCAN+U", "program": "The DFT code for the forces and phonopy 4.13 for the interpolation, with our own scripts for the force constants and sums", "known_error": "In our tests of r²SCAN on magnetic insulators, mostly with a U, the highest optical frequency at Γ, without any longitudinal shift, was typically 1% from the measured one and at worst 35% (17 crystals), and the entropy, which lacks the spins' part, up to 22% too low (4)."}, "notes": ["The force constants are from frozen waves at 6 distinct wavevectors, on a superlattice that is at least 11 Å across.", "The LO–TO splitting is from Born charges and ε∞ found by perturbation theory with PBEsol+U, on the crystal as relaxed in PBEsol+U, with a U of 3.9 eV on Mn, so the longitudinal modes and the highest frequency are less sure than the rest.", "The optical frequencies at Γ are without the shift of the longitudinal modes.", "The sums over the modes are given whether or not the crystal survives to each temperature, and leave out anharmonicity, thermal expansion and the spins' part.", "An instability between the calculated wavevectors could be missed, as could a weak one to a uniform strain.", "The Debye temperature is that of a Debye spectrum with the same mean frequency, and can lie far from the usual one, which rests on the sound waves.", "The dispersion's lines are in the reciprocal axes of the conventional cell, and run from Γ up to the wave that doubles the primitive cell. A point with * is interpolated, which is least sure for the lowest branches, and can make a real mode imaginary. At ζ = 0 the longitudinal modes have their shift for that direction.", "Wavevectors q are in the reciprocal axes of the conventional cell. After ≡ comes the shortest equivalent one.", "The remaining notes are on the crystal's structure and ground state.", "A measured crystal that otherwise matches it is reported with a distortion to a lower symmetry, which the calculated one lacks.", "In our tests on oxides of divalent Mn or Ni, the gap in r²SCAN with a U was mostly too narrow, by up to 1.8 eV.", "r²SCAN+U can choose the wrong magnetic order, or give one to a crystal that really has none."], "structure": {"cell": {"a": 5.825, "b": 11.6, "c": 12.696, "beta": 93.76}, "sites": [["Ba", "8f", 0.2292, 0.2056, 0.3498], ["Ba", "8f", 0.2353, 0.1052, 0.9262], ["Mn", "8f", 0.2156, 0.4967, 0.8323], ["O", "4e", 0, 0.005, 0.25], ["O", "4e", 0, 0.3929, 0.25], ["O", "8f", 0.1842, 0.3268, 0.8683], ["O", "8f", 0.2276, 0.0979, 0.5357]], "relaxed_in": "r²SCAN+U (U = 1.7 eV on Mn)", "starting_structure": "a measured one from the Crystallography Open Database"}, "values": {"has_imaginary_modes": false, "highest_frequency_cm-1": 606, "optical_frequencies_at_gamma_cm-1": [56, 60, 64, 69, 80, 85, 87, 89, 90, 91, 101, 101, 104, 105, 109, 115, 116, 119, 120, 121, 126, 129, 131, 143, 146, 148, 156, 157, 159, 167, 168, 170, 173, 175, 183, 194, 202, 206, 206, 215, 228, 230, 232, 233, 241, 243, 243, 259, 260, 268, 285, 306, 309, 314, 325, 385, 386, 393, 399, 408, 420, 437, 446, 461, 464, 466, 493, 585, 591], "highest_longitudinal_frequency_at_gamma_cm-1": 606, "frequencies_at_zone_boundary_cm-1": {"q = (0, 0, 1/2)": [34, 34, 35, 35, 62, 62, 75, 75, 83, 83, 91, 91, 93, 93, 98, 98, 105, 105, 115, 115, 119, 119, 126, 126, 133, 133, 143, 143, 157, 157, 160, 160, 168, 168, 176, 176, 184, 184, 198, 198, 203, 203, 223, 223, 234, 234, 242, 242, 251, 251, 266, 266, 289, 289, 310, 310, 322, 322, 388, 388, 405, 405, 420, 420, 458, 458, 461, 461, 495, 495, 591, 591], "q = (1, 0, 0) ≡ (0, 1, 0)": [51, 60, 64, 66, 70, 73, 74, 79, 81, 83, 86, 86, 88, 94, 98, 99, 100, 105, 113, 116, 125, 126, 127, 129, 134, 134, 137, 147, 149, 150, 154, 160, 167, 168, 170, 171, 179, 181, 181, 194, 203, 207, 213, 214, 228, 229, 238, 246, 248, 258, 260, 270, 274, 281, 287, 295, 300, 316, 382, 388, 404, 421, 430, 434, 439, 455, 462, 478, 498, 501, 585, 590], "q = (1/2, 1/2, 1/2)": [52, 55, 56, 58, 69, 70, 74, 75, 75, 75, 80, 84, 91, 94, 98, 98, 100, 105, 111, 116, 118, 123, 125, 128, 135, 136, 144, 145, 152, 154, 160, 160, 171, 179, 188, 196, 199, 200, 202, 204, 208, 210, 225, 228, 235, 236, 240, 247, 257, 260, 262, 277, 296, 298, 311, 327, 332, 339, 382, 386, 406, 416, 422, 431, 435, 439, 450, 452, 483, 492, 599, 599], "q = (1/2, 1/2, 0)": [53, 54, 57, 62, 64, 71, 73, 74, 75, 79, 80, 83, 89, 94, 98, 99, 101, 104, 108, 111, 120, 121, 127, 129, 137, 139, 140, 148, 152, 158, 161, 162, 173, 175, 190, 190, 193, 200, 206, 207, 211, 217, 224, 225, 228, 229, 246, 249, 254, 255, 273, 281, 296, 300, 304, 321, 334, 337, 389, 390, 403, 406, 431, 431, 439, 440, 445, 446, 485, 492, 597, 601], "q = (1, 0, 1/2) ≡ (0, 1, 1/2)": [57, 57, 68, 68, 70, 70, 75, 75, 80, 80, 87, 87, 93, 93, 97, 97, 105, 105, 113, 113, 126, 126, 128, 128, 131, 131, 142, 142, 154, 154, 157, 157, 164, 164, 165, 165, 183, 183, 197, 197, 203, 203, 214, 214, 230, 230, 234, 234, 255, 255, 259, 259, 285, 285, 294, 294, 305, 305, 388, 388, 403, 403, 430, 430, 456, 456, 475, 475, 492, 492, 588, 588]}, "dispersion_cm-1": {"(ζ, 0, 0)": {"ζ = 0": [0, 0, 0, 56, 60, 64, 69, 80, 85, 87, 89, 90, 91, 101, 101, 104, 105, 109, 116, 118, 119, 120, 121, 129, 131, 143, 145, 146, 153, 156, 157, 159, 167, 169, 173, 175, 181, 183, 194, 202, 206, 209, 228, 229, 230, 233, 241, 243, 243, 257, 260, 268, 285, 306, 309, 311, 324, 325, 386, 393, 396, 399, 408, 422, 437, 446, 461, 464, 483, 493, 591, 601], "ζ = 1/2*": [51, 54, 56, 58, 64, 65, 74, 75, 77, 80, 81, 85, 90, 92, 94, 96, 101, 102, 110, 114, 122, 123, 127, 133, 135, 141, 144, 148, 154, 157, 160, 161, 172, 176, 187, 188, 198, 200, 202, 209, 213, 214, 219, 224, 231, 234, 246, 246, 251, 256, 273, 284, 296, 306, 312, 320, 326, 332, 382, 390, 407, 415, 426, 433, 436, 439, 444, 449, 485, 491, 597, 601], "ζ = 1": [51, 60, 64, 66, 70, 73, 74, 79, 81, 83, 86, 86, 88, 94, 98, 99, 100, 105, 113, 116, 125, 126, 127, 129, 134, 134, 137, 147, 149, 150, 154, 160, 167, 168, 170, 171, 179, 181, 181, 194, 203, 207, 213, 214, 228, 229, 238, 246, 248, 258, 260, 270, 274, 281, 287, 295, 300, 316, 382, 388, 404, 421, 430, 434, 439, 455, 462, 478, 498, 501, 585, 590]}, "(0, ζ, 0)": {"ζ = 0": [0, 0, 0, 56, 60, 64, 69, 80, 85, 87, 89, 91, 91, 101, 101, 105, 105, 109, 115, 116, 119, 120, 121, 126, 129, 131, 143, 148, 156, 156, 159, 167, 168, 170, 170, 175, 183, 186, 194, 204, 206, 206, 215, 228, 232, 233, 241, 243, 243, 247, 259, 266, 268, 285, 306, 314, 325, 326, 385, 386, 399, 408, 420, 427, 446, 461, 464, 466, 491, 514, 585, 591], "ζ = 1/2*": [31, 36, 58, 65, 68, 69, 73, 78, 81, 82, 88, 90, 93, 95, 98, 99, 104, 108, 110, 116, 116, 120, 124, 126, 132, 132, 139, 149, 152, 155, 157, 165, 168, 169, 172, 178, 178, 184, 190, 194, 205, 210, 213, 217, 230, 236, 239, 245, 249, 252, 252, 264, 276, 282, 297, 303, 314, 324, 383, 385, 402, 413, 425, 427, 447, 456, 464, 474, 492, 511, 585, 591], "ζ = 1": [51, 60, 64, 66, 70, 73, 74, 79, 81, 83, 86, 86, 88, 94, 98, 99, 100, 105, 113, 116, 125, 126, 127, 129, 134, 134, 137, 147, 149, 150, 154, 160, 167, 168, 170, 171, 179, 181, 181, 194, 203, 207, 213, 214, 228, 229, 238, 246, 248, 258, 260, 270, 274, 281, 287, 295, 300, 316, 382, 388, 404, 421, 430, 434, 439, 455, 462, 478, 498, 501, 585, 590]}, "(0, 0, ζ)": {"ζ = 0": [0, 0, 0, 56, 60, 64, 69, 80, 85, 87, 90, 91, 92, 101, 101, 104, 105, 109, 116, 116, 119, 120, 121, 126, 129, 131, 143, 146, 156, 157, 159, 160, 167, 169, 173, 175, 183, 184, 194, 202, 206, 210, 217, 228, 230, 233, 241, 243, 243, 259, 260, 268, 285, 302, 306, 309, 316, 325, 386, 393, 399, 408, 408, 437, 446, 461, 461, 464, 490, 493, 590, 591], "ζ = 1/4*": [17, 17, 32, 48, 50, 69, 75, 80, 84, 85, 88, 92, 92, 95, 99, 100, 106, 107, 115, 116, 118, 119, 126, 126, 131, 132, 142, 145, 155, 159, 159, 160, 167, 168, 172, 178, 182, 188, 192, 202, 204, 207, 218, 227, 231, 234, 242, 242, 245, 256, 262, 268, 286, 295, 309, 310, 318, 324, 386, 391, 401, 407, 412, 430, 452, 461, 461, 463, 492, 494, 591, 591], "ζ = 1/2": [34, 34, 35, 35, 62, 62, 75, 75, 83, 83, 91, 91, 93, 93, 98, 98, 105, 105, 115, 115, 119, 119, 126, 126, 133, 133, 143, 143, 157, 157, 160, 160, 168, 168, 176, 176, 184, 184, 198, 198, 203, 203, 223, 223, 234, 234, 242, 242, 251, 251, 266, 266, 289, 289, 310, 310, 322, 322, 388, 388, 405, 405, 420, 420, 458, 458, 461, 461, 495, 495, 591, 591]}}, "density_of_states": {"bin_width_cm-1": 40, "percent_of_modes": [1, 12, 17, 14, 10, 11, 8, 6, 2, 3, 6, 5, 3, 0, 2, 0]}, "mean_frequency_cm-1": 221, "mean_frequency_by_element_cm-1": {"Ba": 101, "Mn": 212, "O": 304}, "debye_temperature_of_the_mean_frequency_K": 424, "widest_gap_cm-1": 71, "branch_groups": [{"branches": 58, "range_cm-1": [0, 339], "kinetic_energy_percent": {"Ba": 41, "O": 41, "Mn": 18}}, {"branches": 12, "range_cm-1": [378, 514], "kinetic_energy_percent": {"O": 87, "Mn": 13}}, {"branches": 2, "range_cm-1": [585, 606], "kinetic_energy_percent": {"O": 93}}], "zero_point_energy_meV_per_atom": 41.1, "vibrational_free_energy_meV_per_atom": {"50 K": 41, "100 K": 37, "200 K": 21, "298 K": -6, "600 K": -128, "1000 K": -348}, "vibrational_entropy_J_per_K_mol_atoms": {"50 K": 3.3, "100 K": 10.0, "200 K": 21.5, "298 K": 29.9, "600 K": 46.3, "1000 K": 58.8}, "isochoric_heat_capacity_J_per_K_mol_atoms": {"50 K": 6.4, "100 K": 13.3, "200 K": 19.7, "298 K": 22.2, "600 K": 24.2, "1000 K": 24.7}, "isochoric_specific_heat_at_298_K_J_per_g_K": 0.352, "mean_on_site_force_constant_N_per_m": {"Ba": 98, "Mn": 184, "O": 103}, "rms_displacement_along_one_axis_at_298_K_Å": {"Ba": 0.092, "Mn": 0.085, "O": 0.107}, "rms_displacement_along_one_axis_at_0_K_Å": {"Ba": 0.038, "Mn": 0.043, "O": 0.066}, "rms_displacement_by_axis_at_298_K_Å": {"Ba": {"a": 0.102, "b": 0.086, "c": 0.088}, "Mn": {"a": 0.092, "b": 0.079, "c": 0.083}, "O": {"a": 0.117, "b": 0.101, "c": 0.101}}}, "ground_state": {"method": "r²SCAN+U", "program": "dft", "energy_above_hull_meV_per_atom": 0, "magnetic_order": "antiferromagnetic"}, "notes_on_the_results": {"notes": ["The zone's boundary is listed only where a wave doubles the cell. The softest mode there has 77% of its kinetic energy on Ba, 13% on Mn and 10% on O, and moves the atoms mostly along a.", "The forces are those of its calculated antiferromagnetic order at 0 K.", "The remaining notes are on the crystal's structure and ground state.", "The crystal's relaxation began in space group Cc with 24 atoms in the primitive cell, and ended within 0.03 Å of the higher symmetry of space group C2/c."]}, "run_times": {"this_property": ["r²SCAN+U single point, 166 runs (spin-polarised): from 28 s (24 atoms, 64 k-points) to 1.9 min (48 atoms, 32 k-points) on 16 vCPUs (AMD EPYC), summing to 3.6 h.", "PBEsol+U single point (24 atoms, 24 k-points, spin-polarised): 28 s on 4 vCPUs (AMD EPYC).", "PBEsol+U single point (24 atoms, 120 k-points, spin-polarised): 40 s on 16 vCPUs (AMD EPYC).", "PBEsol+U relaxation (24 atoms, 24 k-points, spin-polarised, 6 steps): 28 s on 16 vCPUs (AMD EPYC).", "PBEsol+U single point with band energies, 3 runs (24 atoms, 120 k-points, spin-polarised): from 39 s (bands at 22 k-points) to 85 s (bands at 80 k-points) on 16 vCPUs (AMD EPYC), summing to 2.8 min.", "PBEsol+U DFPT permittivity and Born charges with their ground state (24 atoms, 40 k-points, further k-points of its own for the field's response, spin-polarised): 89 s on 16 vCPUs (AMD EPYC).", "phonopy, phonon spectrum and thermal properties from given force constants (24 atoms): 9 s on 4 vCPUs (AMD EPYC).", "phonopy, phonon density of states from given force constants (24 atoms): 4 s on 4 vCPUs (AMD EPYC).", "phonopy, phonon dispersion from given force constants (24 atoms): 2 s on 4 vCPUs (AMD EPYC).", "Together these used 60 vCPU-hours."]}}